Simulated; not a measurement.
{"formula": "Hf2TaFe3", "space_group": "P4/mmm", "property": "altermagnetism and spin splitting", "method": {"name": "r²SCAN", "program": "dft", "known_error": "Its classing of a given order agreed with a second analysis for all 137 antiferromagnets in our tests, so it is as sure as the calculated order and structure."}, "notes": ["In the calculated order, spins are parallel out to 2.95 Å, and opposed in half of the Fe1–Fe1 pairs at 3.10 Å and in half of the Fe2–Fe2 pairs at 3.10 Å. An element's sites are numbered as they come in the structure. The real crystal's pattern can be another.", "The values leave out spin–orbit coupling.", "The remaining notes are on the crystal's structure and ground state.", "r²SCAN puts the magnetic metals Cr, Fe and Co too low in energy beside many of their compounds, so one that has been made can seem unstable, most of all where that element is among its competing phases.", "r²SCAN can give a metal moments that are too large, or that the real one lacks, and can choose the wrong order."], "caution": "The crystal's structure or ground state is in some doubt; see the notes after the results.", "structure": {"cell": {"a": 3.096, "c": 9.44}, "sites": [["Hf", "2g", 0, 0, 0.3328], ["Ta", "1a", 0, 0, 0], ["Fe", "1d", 0.5, 0.5, 0.5], ["Fe", "2h", 0.5, 0.5, 0.156]], "relaxed_in": "r²SCAN", "starting_structure": "a calculated one from the Alexandria database"}, "values": {"is_altermagnet": false, "largest_spin_moment_within_a_sphere_μB": 1.37}, "ground_state": {"method": "r²SCAN", "program": "dft", "energy_above_hull_meV_per_atom": 87, "magnetic_order": "antiferromagnetic"}, "notes_on_the_results": {"notes": ["It isn't an altermagnet, since a translation takes one spin's atoms to the other's, which makes the two spins' bands the same at every k-point. None of the orders that were searched is one.", "The remaining notes are on the crystal's structure and ground state.", "In its magnetic order, a distortion strains the crystal by up to 1.0%, which is averaged out in the structure that is given."]}}